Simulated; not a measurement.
{"formula": "Sc2RhGe2", "space_group": "P4/mbm", "property": "plasma frequency and Fermi velocity", "method": {"name": "r²SCAN", "program": "The DFT code and BoltzTraP2 26.3.1", "known_error": "In our tests on 28 metals, its plasma frequencies missed the measured ones by 13% in the median and were mostly too high, most of all in the magnets Fe and FeSn, at 1.7 and 2.6 times the measured."}, "notes": ["BoltzTraP2 interpolated the bands from 120 irreducible k-points. The sums over the Fermi surface are at 300 K, without spin–orbit coupling. The plasma frequency is Drude's, unscreened. All electrons are taken to have one mean free path λ, which isn't calculated. Correlations that make electrons heavier are left out."], "structure": {"cell": {"a": 6.484, "c": 4.135}, "sites": [["Sc", "4g", 0.1712, 0.6712, 0], ["Rh", "2b", 0, 0, 0.5], ["Ge", "4h", 0.3623, 0.8623, 0.5]], "relaxed_in": "r²SCAN", "starting_structure": "a calculated one from the Open Quantum Materials Database"}, "values": {"plasma_frequency_eV": 3.22, "rms_fermi_velocity_1e5_m_per_s": 3.65, "resistivity_times_mean_free_path_1e-16_ohm_m2": 17.8, "lowest_plasma_frequency_eV": 2.9, "highest_plasma_frequency_eV": 3.78, "resistivity_times_mean_free_path_along_best_axis_1e-16_ohm_m2": 12.7, "resistivity_times_mean_free_path_along_worst_axis_1e-16_ohm_m2": 22.3}, "ground_state": {"method": "r²SCAN", "program": "dft", "energy_above_hull_meV_per_atom": 11, "magnetic_order": "none"}, "notes_on_the_results": {"notes": ["The plasma frequency is 2.90 eV in the ab plane and 3.78 along c, with a root mean square of 3.22. On their own k-mesh, these sums have 0.52 states per eV and atom at the Fermi level.", "The resistivity times λ is 22.3 × 10⁻¹⁶ Ω m² in the ab plane and 12.7 along c, with a harmonic mean of 17.8."]}, "run_times": {"this_property": ["r²SCAN single point with band energies (10 atoms, 250 k-points, bands at 54 k-points): 15 s on 4 vCPUs (AMD EPYC).", "r²SCAN single point with band energies, 2 runs (10 atoms, 250 k-points): 10 s (bands at 120 k-points) and 12 s (bands at 320 k-points) on 16 vCPUs (AMD EPYC).", "BoltzTraP2, band interpolation and Boltzmann transport, 2 runs (10 atoms, 6 bands): 3 s (54 irreducible k-points) and 3 s (120 irreducible k-points) on 4 vCPUs (AMD EPYC).", "Together these used 7.3 vCPU-minutes."]}}